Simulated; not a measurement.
{"formula": "HfRuZn11", "space_group": "C2/m", "property": "Bader charges", "method": {"name": "r²SCAN, with Bader's analysis of the density", "program": "our DFT code", "known_error": "In our tests on over 100 crystals, our DFT code's and VASP's mean charges of an element differed by 0.01 e in the median, and by about 0.3 e at most, in perchlorates, where our DFT code's match a calculation with all the electrons."}, "notes": ["Sites are numbered by element in the order of the structure's list, and are given only where an element's atoms differ by 0.05 e or more.", "A Bader charge is not an oxidation state: in a salt it's usually smaller, and in an alloy it also counts how the atoms share the space.", "Our own script averages the atoms' charges, and gives any maximum of the density on a bond between two like atoms of a non-metal or metalloid to those atoms.", "Electrons between the atoms, as in an electride, count as an atom's unless the density has a maximum there.", "The values leave out spin–orbit coupling."], "structure": {"cell": {"a": 5.077, "b": 12.462, "c": 6.449, "beta": 111.34}, "sites": [["Hf", "2a", 0, 0, 0], ["Ru", "2c", 0, 0, 0.5], ["Zn", "2d", 0, 0.5, 0.5], ["Zn", "4e", 0.25, 0.25, 0], ["Zn", "8j", 0.1052, 0.394, 0.2109], ["Zn", "8j", 0.1572, 0.1727, 0.3525]], "relaxed_in": "r²SCAN", "starting_structure": "a calculated one from the Alexandria database"}, "values": {"mean_charges_e": {"Hf": 1.53, "Ru": -0.88, "Zn": -0.06}, "charges_of_unlike_sites_e": {"Zn1": 0.04, "Zn2": -0.15, "Zn3": -0.08, "Zn4": -0.01}, "mean_basin_volumes_Å3": {"Hf": 16.5, "Ru": 17.9, "Zn": 14.1}}, "ground_state": {"method": "r²SCAN", "program": "our DFT code", "energy_above_hull_meV_per_atom": 72, "magnetic_order": "none"}, "run_times": {"this_property": ["Our DFT code, r²SCAN single point with Bader charges (13 atoms, 480 k-points): 25 s on 16 vCPUs (AMD EPYC)."]}}